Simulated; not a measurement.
{"series": "Decomposition of B's compounds in the gas", "what_changes": "the groups on it", "about": "These values are gathered from the members' own records, and the series may have further members that aren't given here. A pair of members is compared in the methods that have both. The methods disagree on it if two put it in opposite orders, each by more than any stated margin, and it's otherwise too close to tell if one is within that margin. Signs are counted likewise. A percentage is null where the mean size is within the margin. Agreement between methods doesn't show that they're right.", "quantities": [{"quantity": "log10 of the forward rate per second of the first step of decomposition, or of a ceiling on it, at 300 °C", "methods_and_checks": ["Single points in Gaussian bases in the DFT code, on PBE0-D3(BJ) structures, for the single steps that a search with the learned potential OrbMol-v2 found likeliest. Saddles have transition-state theory's rates, and bonds that break without one a ceiling, from rejoining at every collision. The rates are for 10 Pa of the vapour in 100 Pa of N2, and are forward ones alone, so less is lost where the products rejoin. Surfaces, chains and routes of several steps aren't counted, and can be far faster. Against 5 measured rates of silanes' and aluminium alkyls' eliminations at high pressure, the rates were off by a mean factor of 18.1 in ωB97M-V, 19.8 in PBE0-D3(BJ) and 86.0 in r²SCAN-D4. As free-energy barriers, in ωB97M-V, 8 differences between them of over 0.2 eV (0.68 on average) were 29% off, and 100% had the right sign. So ωB97M-V missed our pass mark (tenfold, with differences under 50% off and 85% right in sign). No transition metal's rate was checked, nor the slowing at low pressure."], "members": [{"member": "BBr3", "note": "In ωB97M-V at 300 °C the fastest is BBr3 → BBr2 + Br, which has only a ceiling. It's for single molecules, with no oligomer counted.", "ωB97M-V": -23.9, "PBE0-D3(BJ)": -23.5, "r²SCAN-D4": -22.8, "ωB97M(2)": -24.3, "CCSD(T)": -23.8}, {"member": "BCl3", "note": "In ωB97M-V at 300 °C the fastest is BCl3 → BCl2 + Cl, which has only a ceiling. It's for single molecules, with no oligomer counted.", "ωB97M-V": -32.2, "PBE0-D3(BJ)": -30.8, "r²SCAN-D4": -30.2, "ωB97M(2)": -31.6, "CCSD(T)": -30.8}, {"member": "BF3", "note": "In ωB97M-V at 300 °C the fastest is BF3 → BF2 + F, which has only a ceiling. It's for single molecules, with no oligomer counted.", "ωB97M-V": -51.0, "PBE0-D3(BJ)": -49.1, "r²SCAN-D4": -49.3, "ωB97M(2)": -50.4, "CCSD(T)": -50.8}, {"member": "BH2Br", "note": "In ωB97M-V at 300 °C the fastest is BH2Br → BBr + H2, which has the rate of its saddle. It's for single molecules, with no oligomer counted. Its own record has doubts.", "ωB97M-V": -22.9, "PBE0-D3(BJ)": -22.2, "r²SCAN-D4": -21.7, "ωB97M(2)": -23.7, "CCSD(T)": -22.6}, {"member": "BH2F", "note": "In ωB97M-V at 300 °C the fastest is BH2F → BF + H2, which has the rate of its saddle. It's for single molecules, with no oligomer counted.", "ωB97M-V": -24.9, "PBE0-D3(BJ)": -24.1, "r²SCAN-D4": -23.4, "ωB97M(2)": -25.9, "CCSD(T)": -24.7}, {"member": "BH2I", "note": "In ωB97M-V at 300 °C the fastest is BH2I → BH2 + I, which has only a ceiling. It's for single molecules, with no oligomer counted. Its own record has doubts.", "ωB97M-V": -20.6, "PBE0-D3(BJ)": -20.6, "r²SCAN-D4": -20.0, "ωB97M(2)": -21.2, "CCSD(T)": -20.7}, {"member": "BH2N(C(CH3)(NCH(CH3)2))(CH(CH3)2)", "note": "In ωB97M-V at 300 °C the fastest is BH2N(C(CH3)(NCH(CH3)2))(CH(CH3)2) → CH3CH(CH3)NC(CH3)NC(CH3)CH3 + BH3, which has only a ceiling. It's for single molecules, with no oligomer counted. Its own record has doubts.", "ωB97M-V": -2.7, "PBE0-D3(BJ)": -4.6, "r²SCAN-D4": -3.3, "ωB97M(2)": -2.7}, {"member": "BH2N(C(CH3)(NCH3))(CH3)", "note": "In ωB97M-V at 300 °C the fastest is BH2N(C(CH3)(NCH3))(CH3) → CH3NC(CH3)NCH2 + BH3, which has only a ceiling. It's for single molecules, with no oligomer counted. Its own record has doubts.", "ωB97M-V": -5.6, "PBE0-D3(BJ)": -8.2, "r²SCAN-D4": -6.8, "ωB97M(2)": -5.5, "CCSD(T)": -4.6}, {"member": "BH2N(CH3)2", "note": "In ωB97M-V at 300 °C the fastest is BH2N(CH3)2 → BH2NCH3 + CH3, which has only a ceiling. It's for single molecules, with no oligomer counted. Its own record has doubts.", "ωB97M-V": -13.8, "PBE0-D3(BJ)": -12.5, "r²SCAN-D4": -9.7, "ωB97M(2)": -14.7, "CCSD(T)": -14.2}, {"member": "BH2OC(CF3)(CHC(CF3)(O))", "note": "In ωB97M-V at 300 °C the fastest is BH2OC(CF3)(CHC(CF3)(O)) → BHOC(CF3)(CHC(CF3)(O)) + H, which has only a ceiling. It's for single molecules, with no oligomer counted. Its own record has doubts.", "ωB97M-V": -0.6, "PBE0-D3(BJ)": 0.4, "r²SCAN-D4": -0.1, "ωB97M(2)": -1.3, "CCSD(T)": -0.7}, {"member": "BH2OC(CH3)(CHC(CH3)(O))", "note": "In ωB97M-V at 300 °C the fastest is BH2OC(CH3)(CHC(CH3)(O)) → BHOC(CH3)(CHC(CH3)(O)) + H, which has only a ceiling. It's for single molecules, with no oligomer counted. Its own record has doubts.", "ωB97M-V": -5.9, "PBE0-D3(BJ)": -4.6, "r²SCAN-D4": -4.9, "ωB97M(2)": -6.4, "CCSD(T)": -5.6}, {"member": "BH2OCH(CH2N(CH3)2)(CH3)", "note": "In ωB97M-V at 300 °C the fastest is BH2OCH(CH2N(CH3)2)(CH3) → BH2OCH(CH2NCH3)(CH3) + CH3, which has only a ceiling. It's for single molecules, with no oligomer counted. Its own record has doubts.", "ωB97M-V": -7.5, "PBE0-D3(BJ)": -5.1, "r²SCAN-D4": -2.4, "ωB97M(2)": -8.6, "CCSD(T)": -8.5}, {"member": "BH2OH", "note": "In ωB97M-V at 300 °C the fastest is BH2OH → BHO + H2, which has the rate of its saddle. It's for single molecules, with no oligomer counted. Its own record has doubts.", "ωB97M-V": -9.7, "PBE0-D3(BJ)": -9.0, "r²SCAN-D4": -8.2, "ωB97M(2)": -9.7, "CCSD(T)": -9.9}, {"member": "BH3", "note": "In ωB97M-V at 300 °C the fastest is BH3 → BH + H2, which has the rate of its saddle. The vapour is then mostly oligomers, whose own channels weren't calculated, so this is only the route through the few single molecules, and not the vapour's rate. Its own record has doubts.", "ωB97M-V": -23.5, "PBE0-D3(BJ)": -25.7, "r²SCAN-D4": -25.1, "ωB97M(2)": -24.3, "CCSD(T)": -22.4}, {"member": "BHBr2", "note": "In ωB97M-V at 300 °C the fastest is BHBr2 → BBr + HBr, which has the rate of its saddle. It's for single molecules, with no oligomer counted.", "ωB97M-V": -19.0, "PBE0-D3(BJ)": -20.4, "r²SCAN-D4": -20.4, "ωB97M(2)": -19.4, "CCSD(T)": -18.0}, {"member": "BHCl2", "note": "In ωB97M-V at 300 °C the fastest is BHCl2 → BCl + HCl, which has the rate of its saddle. It's for single molecules, with no oligomer counted.", "ωB97M-V": -20.9, "PBE0-D3(BJ)": -20.9, "r²SCAN-D4": -21.1, "ωB97M(2)": -21.5, "CCSD(T)": -20.3}, {"member": "BHF2", "note": "In ωB97M-V at 300 °C the fastest is BHF2 → BF + HF, which has the rate of its saddle. It's for single molecules, with no oligomer counted.", "ωB97M-V": -26.1, "PBE0-D3(BJ)": -26.2, "r²SCAN-D4": -25.6, "ωB97M(2)": -26.7, "CCSD(T)": -27.0}, {"member": "BHI2", "note": "In ωB97M-V at 300 °C the fastest is BHI2 → BI + HI, which has the rate of its saddle. It's for single molecules, with no oligomer counted.", "ωB97M-V": -17.9, "PBE0-D3(BJ)": -18.6, "r²SCAN-D4": -17.7, "ωB97M(2)": -18.7, "CCSD(T)": -17.2}], "agreement": {"margin": 0.5, "all methods": {"on_each_member's_sign": {"agree": 17, "disagree": 0, "too_close_to_tell": 1}, "on_each_pair's_order": {"agree": 141, "disagree": 6, "too_close_to_tell": 6}}, "PBE0-D3(BJ) against ωB97M-V": {"on_each_member's_sign": {"agree": 17, "disagree": 0, "too_close_to_tell": 1}, "on_each_pair's_order": {"agree": 142, "disagree": 2, "too_close_to_tell": 9}, "mean_difference": 0.167, "mean_absolute_difference_as_percent_of_the_mean_size": 6.3, "mean_absolute_difference_in_changes_between_members_as_percent_of_their_mean_size": 12.1}, "r²SCAN-D4 against ωB97M-V": {"on_each_member's_sign": {"agree": 17, "disagree": 0, "too_close_to_tell": 1}, "on_each_pair's_order": {"agree": 144, "disagree": 4, "too_close_to_tell": 5}, "mean_difference": 0.889, "mean_absolute_difference_as_percent_of_the_mean_size": 7.9, "mean_absolute_difference_in_changes_between_members_as_percent_of_their_mean_size": 14.1}, "ωB97M(2) against ωB97M-V": {"on_each_member's_sign": {"agree": 18, "disagree": 0}, "on_each_pair's_order": {"agree": 150, "disagree": 0, "too_close_to_tell": 3}, "mean_difference": -0.439, "mean_absolute_difference_as_percent_of_the_mean_size": 3.2, "mean_absolute_difference_in_changes_between_members_as_percent_of_their_mean_size": 4.2}, "CCSD(T) against ωB97M-V": {"on_each_member's_sign": {"agree": 17, "disagree": 0}, "on_each_pair's_order": {"agree": 132, "disagree": 0, "too_close_to_tell": 4}, "mean_difference": 0.247, "mean_absolute_difference_as_percent_of_the_mean_size": 2.9, "mean_absolute_difference_in_changes_between_members_as_percent_of_their_mean_size": 6.0}}}]}